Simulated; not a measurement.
{"fragment": "Ru(Me-amd)", "formula": "RuC4H9N2", "abbreviations": {"Me-amd": "N,N'-dimethylacetamidinate, C4H9N2"}, "face": "RuAl(100)", "about": "Part of a network of reactions for the thermal atomic layer deposition of RuAl on itself. The slab was cut from the crystal at rev-vdW-DF2's lattice (a = 2.993 Å), and is 8.8 Å thick, with its lowest 57% of atoms held and Al outermost. In rev-vdW-DF2 it had the lowest surface energy of 8 endings of 5 low-index faces that aren't polar, each in its smallest cell, at chemical potentials midway between those of the film's equilibria with its two neighbouring solids. In rev-vdW-DF2's tests of this slab with Cl, CO and an adatom, a finer k-mesh than the energies' moved an energy of adsorption by up to 0.02 eV (0.9%), a wider cell (where the site was the same) by 0.02 eV (0.9%), and more held layers by 0.02 eV (1.2%), where the percentages are of those energies' mean size.", "method": "Plane-wave PAW DFT. rev-vdW-DF2 made the structures and vibrations, from starts that learned potentials proposed, and r²SCAN+rVV10, optB88-vdW and RPBE are single points on those structures. optB88-vdW is close kin to rev-vdW-DF2, so their agreement shows little, and RPBE has no dispersion, so it binds large fragments too weakly. A star marks what is adsorbed. Each fragment is alone in its cell on a clean face, where a film that grows is crowded and rough. Energies are electronic, with no zero-point energy unless they say so. The slab is Al48Ru36, with its lowest 48 atoms held, in a cell of 1.07 nm² by 27.5 Å, with a dipole correction. Its k-mesh is 2×2 shifted for structures and 3×3 for energies, which are extrapolated from a Gaussian smearing of 0.2 eV. Each energy had a search for lower electronic states. rev-vdW-DF2's also tested for a magnet, and the other methods have spin only where it found one. Free molecules and solids were relaxed in rev-vdW-DF2 too, in cells and meshes of their own, and each method has one cutoff for them and the slab. Atoms count as bonded within 1.22 times the sum of their covalent radii plus 0.1 Å, and hollows of different stacking aren't told apart. Wavenumbers are with the slab held still, so by the reduced mass the stretch of a bond to one of its atoms is too low, by up to about half where that atom is much the lighter.", "search": "The learned potential PET-MAD relaxed 112 starts, which were made by docking it at random sites. It then tried 96 changes to the lowest. Another learned potential relaxed 144 more starts. DFT relaxed 5 of the proposed structures.", "known_errors": ["Against 9 binding energies of H, O and small molecules on Ru, Rh and Ir, derived from measurements, the mean absolute error was 0.33 eV (29% of the mean size) in rev-vdW-DF2, 0.49 (43%) in r²SCAN+rVV10, 0.33 (29%) in optB88-vdW and 0.29 (25%) in RPBE. In rev-vdW-DF2, all of them were too strong. RPBE's error is mostly that of NH₃ and two alkanes, which it binds too weakly or not at all. In rev-vdW-DF2, 7 differences between them of over 0.2 eV (0.61 on average) were 25% off, and 100% had the right sign. So rev-vdW-DF2 missed our pass mark (0.2 eV and 25%, with differences under 50% off and 85% right in sign). Trends between faces are barely tested. No measured case had a halogen, a precursor or a large ligand, or was on Mo or a compound.", "In all 26 whole reactions that were checked against tabulated enthalpies (of metal halides, carbonyls and RuO₄), all four methods put the way from the gaseous precursor to the film too far uphill, by a mean 1.6 to 1.9 eV a molecule (47% to 57% of the mean size). Their spread doesn't show this error, and how it's shared among the steps is unknown.", "A random 75 early fragments were searched again, about three times as hard and from another seed. In rev-vdW-DF2 that found a state over 0.1 eV lower (3% of a mean formation energy) in 6 of them, by at most 0.8 eV. The larger ones among them had had about 50 to 65 starts on PET-MAD, where later ones have 112."], "first_starts_that_became_something_else_on_PET-MAD": {"RuH(CH3NC(CH3)NCH2)*": 1, "Ru* + Me-amd*": 1}, "formation_energy_eV": {"reaction": "Ru(solid) + 4 CH4(g) + 2 NH3(g) → Ru(Me-amd)* + 6.5 H2(g)", "rev-vdW-DF2": 4.45, "r²SCAN+rVV10": 5.15, "optB88-vdW": 4.17, "RPBE": 6.08, "range": "1.91 eV, 38% of their mean size (0.98 eV without RPBE)", "signs": "agree"}, "in_rev-vdW-DF2": {"bonded": "Ru to 4 Al and 1 Ru; N to 1 Al (×2)", "bonds_to_the_slab_Å": {"Ru1–Al(s)": [2.37, 2.37, 2.82, 2.83], "Ru1–Ru(s)": [2.87], "N6–Al(s)": [1.97], "N12–Al(s)": [1.96]}, "own_bonds_Å": {"Ru1–N6": 2.36, "C2–N6": 1.47, "Ru1–C7": 2.13, "N6–C7": 1.39, "C7–C8": 1.51, "Ru1–N12": 2.4, "C7–N12": 1.39, "N12–C13": 1.47}, "bader_charge_e": -2.23, "bader_charges_e": {"Ru1": -1.06, "C2": 0.33, "N6": -1.27, "C7": 0.69, "C8": 0.02, "N12": -1.27, "C13": 0.33}, "work_function_eV": {"clean": 3.36, "with_it": 2.89}, "d_band_centre_of_the_bonded_atoms_when_clean_eV": -1.24, "largest_move_of_a_slab_atom_Å": 0.23, "poses_and_their_eV_above_it_on_the_structures_mesh": [["Ru to 4 Al and 1 Ru; N to 1 Al", -0.01], ["Ru to 4 Al and 1 Ru; N to 1 Al (×2)", 0.0], ["Ru to 4 Al and 1 Ru", 0.12]], "structure_Å": "Ru1 0.00 0.00 1.52; C2 -0.91 2.95 2.97; H3 -0.43 3.60 3.71; H4 -1.52 3.59 2.31; H5 -1.60 2.26 3.48; N6 0.10 2.28 2.14; C7 0.96 1.41 2.80; C8 0.89 1.29 4.30; H9 1.44 2.12 4.79; H10 -0.14 1.32 4.65; H11 1.34 0.35 4.64; N12 2.11 0.98 2.14; C13 3.14 0.34 2.96; H14 3.50 1.03 3.75; H15 4.01 0.12 2.32; H16 2.82 -0.60 3.43; Ru(s) 0.31 0.46 -1.29; Al(s) 2.33 0.89 0.19; Al(s) -1.91 0.16 0.14; Al(s) 0.89 -1.70 0.13; Al(s) -0.06 2.48 0.19"}, "run_times": ["a search for a fragment's poses with the learned potential PET-MAD (100 atoms): 567 s on 16 vCPUs (AMD EPYC).", "relaxations with a learned potential, and not DFT (100 atoms): 17 s on one shared H100.", "rev-vdW-DF2 relaxation of a slab, 6 runs (84 to 100 atoms): 28 to 704 s each on 16 vCPUs (AMD EPYC, Intel Xeon).", "rev-vdW-DF2 single point on a slab, with a search for lower electronic states, 4 runs (84 to 100 atoms): 16 to 243 s each on 16 vCPUs (AMD EPYC).", "r²SCAN+rVV10 single point on a slab, with a search for lower electronic states, 2 runs (84 to 100 atoms): 105 to 109 s each on 16 vCPUs (AMD EPYC).", "optB88-vdW single point on a slab, with a search for lower electronic states, 2 runs (84 to 100 atoms): 30 to 55 s each on 16 vCPUs (AMD EPYC).", "RPBE single point on a slab, with a search for lower electronic states, 2 runs (84 to 100 atoms): 25 to 40 s each on 16 vCPUs (AMD EPYC, Intel Xeon).", "rev-vdW-DF2 force constants of an adsorbate by finite differences in the DFT code, 3 runs (100 atoms): 462 to 782 s each on 16 vCPUs (AMD EPYC)."]}